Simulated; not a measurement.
{"formula": "CuIrS2", "space_group": "R-3m", "property": "refractive index and optical absorption", "method": {"name": "r²SCAN by independent particles, moved to HSE06's gap, without excitons, local fields, phonons or spin–orbit coupling", "program": "dft", "known_error": "In our tests on 54 crystals with direct gaps over 1.2 eV, it missed the refractive index measured below the gap by 3% on average, while Abbe numbers were about a quarter too high, and absorption near the edge was often only half the measured."}, "notes": ["The onsets share the error of HSE06's gap. In our tests on nine compounds of Pd, Pt or Ir without moments, none an oxide, fluoride or chloride, HSE06 missed the measured gap by 0.3 eV on average, either way.", "Coordinates of k are in the reciprocal axes of the conventional cell.", "The remaining notes are on the crystal's structure and ground state.", "r²SCAN puts Cu's and Ag's filled d levels too high, so such a compound's gap is typically 0.6 to 1.1 eV too narrow, and can close."], "values": {"refractive_index_at_long_wavelengths": 3.04, "electronic_permittivity": 9.27, "refractive_index_at_589_nm": 3.5, "refractive_index_at_589_nm_by_polarisation": {"across c": 3.47, "along c": 3.56}, "birefringence_at_long_wavelengths": 0.056, "birefringence_at_589_nm": 0.086, "abbe_number": null, "onset_of_direct_absorption_at_1_per_μm_eV": 2.31, "onset_above_band_gap_eV": 0.28, "onset_of_direct_absorption_at_10_per_μm_eV": 2.56, "direct_absorption_at_589_nm_per_μm": 0, "efficiency_of_an_ideal_solar_cell_0.5_μm_thick_by_direct_absorption_percent": 13.8}, "structure": {"cell": {"a": 3.587, "c": 19.809}, "sites": [["Cu", "3a", 0, 0, 0], ["Ir", "3b", 0, 0, 0.5], ["S", "6c", 0, 0, 0.1079]], "relaxed_in": "r²SCAN", "starting_structure": "a calculated one from the Alexandria database"}, "ground_state": {"method": "r²SCAN", "program": "dft", "energy_above_hull_meV_per_atom": 51, "magnetic_order": "none"}, "notes_on_the_results": {"notes": ["Every transition is moved up by 0.87 eV, which makes the least direct gap 2.31 eV, as in HSE06. The band gap in HSE06 is 2.03 eV, and without phonons nothing is absorbed between the two.", "The transition across r²SCAN's least direct gap, at a point near k = (0, 0.26, 0.98), is allowed: its Kane energy 2|p|²/m is 1.11 eV, as a mean over polarisations (0.44 across c and 2.4 along c).", "The polarisations' onsets lie close together: their spread, from where one reaches 1 per μm to where all do, is 0.02 eV.", "Up to 9 eV, the mean ε₂, smoothed, has peaks of 13 at 4.0 eV, 11 at 4.9 eV and 6.9 at 6.6 eV.", "The mean index rises by 0.5165 from 656 to 486 nm, for an Abbe number of 4.8, which doesn't count, since the crystal absorbs at or near those wavelengths.", "Sunlight (AM1.5G) offers 14.0 mA/cm² above the band gap of 2.03 eV, of which a film 500 nm thick on a mirror, with no reflection at its front, absorbs 8.7 by direct transitions. With only the radiative loss of a perfect absorber with that gap, a film's efficiency would be 13.8%."]}, "run_times": {"this_property": ["HSE06 single point with band energies (4 atoms, 256 k-points, bands at 7 k-points): 20 s on 16 vCPUs (AMD EPYC).", "r²SCAN single point with independent-particle optics, 2 runs (4 atoms, 256 k-points): 6 s (1 k-point for the optics, 12 empty bands) and 2.5 min (21 empty bands) on 4 vCPUs (AMD EPYC).", "Together these used 16 vCPU-minutes."]}}